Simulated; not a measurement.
{"formula": "RbKTlCl3", "space_group": "P2_1/m", "property": "effective masses", "method": {"name": "r²SCAN+rVV10 without spin–orbit coupling or phonons, as the bare bands' conductivity masses, averaged over each edge's carriers at 300 K", "program": "The DFT code and BoltzTraP2 26.3.1", "known_error": "We have no test on bands as narrow as its holes', whose masses depend strongly on the functional, and whose real carriers often hop as small polarons, while in our tests the electrons' masses of 12 semiconductors were 8% off HSE06's."}, "notes": ["A carrier's mass is the harmonic mean over directions.", "The distance to the next band is the least at one k-point, among the states within 0.1 eV of the edge.", "Spin–orbit coupling on its heavy atoms can change the masses markedly.", "Values are capped at 50 mₑ. A heavier mass is only rough, and the interpolation's noise can make it far too light.", "Coordinates of k are in the reciprocal axes of the conventional cell.", "The remaining notes are on the crystal's structure and ground state.", "Without spin–orbit coupling, the gap in r²SCAN+rVV10 of a halide of Tl or Pb is typically about 10% too narrow.", "With spin–orbit coupling a gap in r²SCAN+rVV10 is usually too narrow, so it needn't be nearer the real one than the gap without."], "caution": "Some of these results are doubtful; see the notes after them.", "values": {"electron_mass_mₑ": 1.4, "electron_masses_by_direction_mₑ": {"along b": 0.49, "along a": 6.2, "normal to the ab plane": "over 50"}, "electron_density_of_states_mass_mₑ": 5.1, "effective_density_of_conduction_states_at_300_K_per_cm3": 2.9e+20, "conduction_bottom_at": "near k = (0.5, 0.46, −0.45)", "distance_to_the_next_conduction_band_eV": 0.0, "hole_mass_mₑ": 3.4, "hole_masses_by_direction_mₑ": {"at 6° from a": 1.6, "along b": 5.2, "at 6° from the normal to the ab plane": 12}, "hole_density_of_states_mass_mₑ": 5.0, "effective_density_of_valence_states_at_300_K_per_cm3": 2.8e+20, "valence_top_at": "zone-boundary point k = (0.5, 0, −0.5)", "distance_to_the_next_valence_band_eV": 0.03}, "structure": {"cell": {"a": 7.895, "b": 4.274, "c": 11.753, "beta": 103.27}, "sites": [["Rb", "2e", 0.1553, 0.25, 0.2004], ["K", "2e", 0.7327, 0.25, 0.4488], ["Tl", "2e", 0.3661, 0.25, 0.8661], ["Cl", "2e", 0.0555, 0.25, 0.6626], ["Cl", "2e", 0.5499, 0.25, 0.6553], ["Cl", "2e", 0.7859, 0.25, 0.0036]], "relaxed_in": "r²SCAN+rVV10", "starting_structure": "a calculated one from the Alexandria database"}, "ground_state": {"method": "r²SCAN+rVV10", "program": "dft", "energy_above_hull_meV_per_atom": 43, "magnetic_order": "none"}, "notes_on_the_results": {"notes": ["Electrons, whose edge lies at a point near k = (0.5, 0.46, −0.45): 0.49 mₑ along b, 6.24 along a and over 170 normal to the ab plane, with a harmonic mean of 1.37. Their density-of-states mass, with all bands and valleys, is 5.12 mₑ. At the edge's own wavevector, the next band lies 0.06 eV higher. Among the states within 0.1 eV of the edge, that vertical distance falls to zero.", "A check of the slopes at some points suggests that the interpolation makes the electrons about 8% too light."]}, "run_times": {"this_property": ["r²SCAN+rVV10 single point with band energies, 6 runs (12 atoms, 24 k-points): from 9 s (bands at 46 k-points) to 28 s (bands at 320 k-points) on 16 vCPUs (Intel Xeon), summing to 1.8 min.", "r²SCAN+rVV10 single point with band energies (12 atoms, 24 k-points, bands at 1 k-point): 14 s on 4 vCPUs (Intel Xeon).", "BoltzTraP2, band interpolation and Boltzmann transport (12 atoms, 4 bands, 790 irreducible k-points): 21 s on 4 vCPUs (Intel Xeon).", "Together these used 31 vCPU-minutes."]}}